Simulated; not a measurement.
{"material": "amorphous Sb₃₄Ga₁₉Te₄₇", "family": "selector and phase-change alloys", "design": {"base": "Te", "second": "Sb", "second_percent": 34, "third": "Ga", "third_percent": 19, "fourth": null, "fourth_percent": 0}, "nominal_atomic_percent": {"Ga": 19.0, "Sb": 34.0, "Te": 47.0}, "method": "One cell of this glass, which learned potentials quenched from the melt and DFT then relaxed. One cell's values scatter about the glass's. The melts were cooled under a load, which was chosen to bring six trial glasses near their measured densities. So fast a quench leaves more disorder than a real glass has, and the composition may really crystallise or unmix. VASP then calculated the cells in r²SCAN+rVV10 at one k-point, without spin. A cell counts as relaxed if no force is over 0.15 eV/Å. A learned potential proposes how the ions follow a strain or a field, and directions in which it slides are pinned. That can leave one cell's modulus a fifth too high. The moduli are Voigt's averages, an upper bound. Neighbours are counted within 0.4 Å of the sum of their covalent radii but not across four-membered rings, and their means are over the atoms. The mean bond length averages each kind of bond's median. The formation energy is from the elements' crystals and molecules, whose runs had their own cutoff and k-meshes, with no correction. The electrons' responses are plain r²SCAN's. The spectrum is of independent electrons on a finer mesh, with the empty bands raised by HSE06's shift. Tauc's line is fitted where α is 100,000 to 400,000 per cm. The index is at 1550 nm, from that spectrum alone. The index leaves out the defects' absorption, below the Tauc gap or under 0.25 eV in r²SCAN. A nearly gapless cell's index can be a fifth from the others'.", "check_against_measurements": {"summary": "Against measurements on chalcogenide films and glasses, this method's mean error, and its root-mean-square error in a change, were: density 3% low and 4% (32 cases, and 1 with no value); Young's modulus 14% low and 20% (32 cases); index 7% high and 11% (18 cases); dielectric constant κ 4% high and 24% (8 cases, and 2 with no value); Tauc gap 22% low and 29% (27 cases). Over amorphous materials of all sorts, they were 1% high and 2% for 50 bond lengths, and 1% high and 13% for 53 coordination numbers. Between like materials the Tauc gap did no better than predicting no change. There were too few cases to judge dielectric constant κ. No formation energy or thermal conductivity was compared.", "properties": {"density": {"bar": "met", "least_change_taken_as_resolved": "10%"}, "Young's modulus": {"bar": "missed, with an error in a change of 20%, against a bar of 13% and 44% for predicting no change", "least_change_taken_as_resolved": "22%"}, "refractive index": {"bar": "missed, with an error in a change of 11%, against a bar of 3.5% and 22% for predicting no change", "least_change_taken_as_resolved": "13%"}, "mean bond length": {"bar": "missed, with an error in a change of 2.7% among films, against a bar of 2% and 22% for predicting no change", "least_change_taken_as_resolved": "4%"}, "mean coordination number": {"bar": "missed, with an error in a change of 13% (15% among films), against a bar of 10% and 69% for predicting no change", "least_change_taken_as_resolved": "17%"}}, "failed": {"Tauc gap, between like materials": "an error in a change of 29%, against a bar of 9% and 24% for predicting no change"}}, "atoms_in_the_cell": {"Ga": 19, "Sb": 33, "Te": 46}, "density_g_per_cm3": 5.672, "youngs_modulus_gpa": 24.695, "mean_coordination": 2.959, "mean_bond_length_angstrom": 2.779, "formation_energy_ev_per_atom": -0.101, "bulk_modulus_gpa": 18.799, "shear_modulus_gpa": 9.639, "failures": [], "structure_from_the_learned_potential": {"cubic_cell_side_angstrom": 14.687, "positions_angstrom": {"Ga": [[11.875, 3.258, 8.875], [9.41, 10.46, 6.35], [2.539, 0.499, 3.781], [6.742, 11.018, 3.102], [5.615, 7.525, 3.635], [10.434, 12.784, 2.642], [5.403, 10.708, 10.988], [7.999, 5.403, 1.187], [9.559, 3.042, 0.021], [5.713, 2.885, 8.947], [14.52, 7.818, 6.743], [9.375, 6.053, 4.795], [2.409, 4.417, 1.907], [1.852, 13.337, 12.757], [5.155, 13.126, 14.5], [9.144, 9.91, 11.324], [12.67, 6.733, 11.142], [6.721, 7.656, 13.051], [6.685, 4.198, 12.532]], "Sb": [[5.468, 6.675, 9.905], [6.008, 8.197, 6.252], [2.37, 8.541, 3.884], [14.081, 11.168, 1.48], [3.637, 3.757, 5.643], [3.053, 10.618, 5.825], [1.359, 9.219, 0.593], [3.21, 0.847, 12.104], [14.423, 4.462, 12.945], [14.489, 9.555, 4.705], [12.661, 8.02, 13.579], [14.268, 2.444, 3.313], [2.173, 6.622, 6.126], [12.278, 6.496, 7.052], [14.122, 7.037, 1.188], [12.387, 8.409, 3.032], [0.601, 6.991, 10.667], [0.181, 1.067, 9.751], [8.684, 3.511, 5.359], [11.463, 10.134, 0.578], [7.769, 11.901, 7.988], [4.907, 14.335, 6.518], [5.306, 14.28, 10.528], [12.302, 10.704, 9.519], [11.754, 1.016, 12.269], [7.971, 1.538, 9.443], [14.559, 1.611, 12.553], [13.687, 4.013, 7.132], [5.948, 11.009, 5.699], [11.17, 0.034, 5.605], [12.616, 12.926, 12.574], [11.942, 5.922, 4.298], [0.306, 12.447, 5.291]], "Te": [[0.354, 9.264, 8.9], [9.927, 12.289, 10.473], [8.082, 2.053, 12.754], [1.812, 1.781, 1.584], [9.975, 5.617, 14.224], [7.988, 6.138, 11.232], [0.188, 9.539, 12.664], [1.064, 4.642, 9.058], [0.804, 1.138, 5.64], [3.871, 12.125, 9.4], [7.19, 9.429, 9.503], [4.717, 4.947, 3.21], [8.013, 3.03, 2.156], [0.267, 12.989, 10.591], [9.095, 14.676, 3.706], [4.493, 4.115, 11.005], [12.88, 13.591, 3.553], [4.65, 1.004, 14.443], [13.119, 4.058, 0.781], [2.258, 5.293, 14.163], [7.669, 0.193, 6.9], [11.951, 10.984, 6.747], [4.97, 1.408, 4.288], [11.646, 1.504, 0.515], [3.602, 1.463, 8.242], [3.267, 11.438, 13.841], [3.433, 8.556, 7.904], [14.555, 13.56, 14.621], [5.755, 5.701, 14.543], [5.98, 4.668, 6.97], [9.391, 10.533, 3.635], [11.59, 4.356, 11.269], [6.736, 12.603, 12.378], [9.325, 3.861, 8.256], [11.482, 2.798, 4.946], [12.131, 0.611, 9.157], [4.369, 8.451, 11.991], [2.365, 12.585, 3.33], [10.331, 12.804, 0.013], [8.9, 7.783, 6.77], [6.437, 13.335, 2.041], [0.643, 5.077, 3.774], [5.238, 9.363, 1.79], [8.325, 9.537, 13.772], [10.849, 8.308, 9.95], [8.181, 7.319, 2.861]]}}, "structure_relaxed_by_dft": {"cubic_cell_side_angstrom": 14.862, "positions_angstrom": {"Ga": [[12.132, 3.256, 8.872], [9.551, 10.584, 6.242], [2.434, 0.592, 3.852], [6.862, 11.073, 3.003], [6.053, 7.568, 3.527], [10.468, 12.896, 2.677], [5.512, 10.917, 11.118], [8.166, 5.306, 1.066], [9.508, 2.834, 14.711], [5.795, 2.988, 9.071], [14.684, 8.017, 6.821], [9.634, 5.974, 4.827], [2.584, 4.5, 1.876], [1.864, 13.492, 13.0], [5.198, 13.29, 14.702], [9.256, 10.107, 11.358], [12.848, 6.864, 11.204], [6.87, 7.785, 13.133], [6.673, 4.318, 12.592]], "Sb": [[5.537, 6.869, 9.948], [6.196, 8.128, 6.187], [2.58, 8.689, 4.117], [14.02, 11.302, 1.562], [3.712, 4.173, 5.691], [3.218, 10.8, 6.066], [1.265, 9.497, 0.853], [3.168, 0.901, 12.403], [14.425, 4.498, 13.376], [14.77, 9.647, 4.697], [12.93, 8.087, 13.74], [14.312, 2.945, 3.094], [2.327, 6.909, 6.422], [12.543, 6.538, 7.189], [14.357, 7.167, 1.265], [12.592, 8.414, 3.201], [0.625, 7.107, 10.77], [0.254, 1.085, 10.089], [8.842, 3.453, 5.529], [11.562, 10.069, 0.536], [7.776, 11.932, 7.876], [4.792, 14.591, 6.599], [5.37, 14.614, 10.8], [12.387, 10.916, 9.515], [11.881, 0.913, 12.451], [8.094, 1.631, 9.556], [14.64, 1.631, 12.935], [14.009, 4.094, 7.215], [6.067, 10.943, 5.611], [11.168, 14.764, 5.788], [12.739, 12.977, 12.755], [12.229, 5.857, 4.44], [0.256, 12.883, 5.369]], "Te": [[0.185, 9.405, 9.084], [9.896, 12.468, 10.413], [7.882, 2.037, 12.738], [1.721, 1.909, 1.63], [10.057, 5.396, 14.135], [8.068, 6.207, 11.309], [0.344, 9.629, 13.029], [1.107, 4.773, 9.198], [0.794, 0.836, 5.881], [4.009, 12.43, 9.594], [7.263, 9.557, 9.621], [4.908, 5.043, 3.204], [8.034, 2.942, 2.025], [0.304, 13.152, 10.811], [9.062, 14.658, 3.92], [4.508, 4.276, 11.083], [12.873, 13.77, 3.655], [4.622, 1.001, 14.747], [12.916, 4.219, 0.957], [2.219, 5.35, 14.327], [7.569, 0.129, 7.038], [12.098, 11.052, 6.726], [4.859, 1.493, 4.378], [11.345, 1.073, 0.374], [3.693, 1.533, 8.444], [3.284, 11.634, 14.109], [3.528, 8.831, 8.161], [14.608, 13.659, 14.813], [5.906, 5.84, 14.66], [6.147, 4.76, 7.106], [9.512, 10.571, 3.51], [11.859, 4.432, 11.252], [6.792, 12.8, 12.563], [9.533, 3.918, 8.335], [11.584, 2.643, 5.144], [12.486, 0.619, 9.15], [4.496, 8.643, 12.137], [2.215, 12.852, 3.328], [10.488, 12.793, 0.019], [9.028, 7.889, 6.668], [6.518, 13.429, 2.062], [0.95, 5.271, 3.784], [5.437, 9.333, 1.704], [8.482, 9.692, 13.821], [11.002, 8.48, 10.048], [8.579, 7.197, 2.752]]}}, "run_times": ["melt and quench on a learned NEP in LAMMPS, and an anneal on PET-MAD-S 1.6, 6 runs (98 to 102 atoms): 1,170 to 1,525 s each on 4 vCPUs (AMD EPYC).", "r²SCAN+rVV10 relaxation in VASP, 6 runs (98 to 102 atoms): 508 to 2,752 s each on 16 vCPUs (AMD EPYC, Intel Xeon).", "r²SCAN response to a field in VASP, 2 runs (98 to 102 atoms): 6,618 to 11,817 s each on 16 vCPUs (AMD EPYC, Intel Xeon).", "r²SCAN+rVV10 elastic constants in VASP, 6 runs (98 to 102 atoms): 1,308 to 1,685 s each on 16 vCPUs (AMD EPYC).", "HSE06 levels in VASP, 4 runs (98 to 102 atoms): 156 to 286 s each on 16 vCPUs (AMD EPYC, Intel Xeon).", "r²SCAN optical spectrum in VASP, 4 runs (98 to 102 atoms): 421 to 929 s each on 16 vCPUs (AMD EPYC, Intel Xeon).", "r²SCAN response to a field in VASP, with no result, 2 runs: 120 to 10,748 s each on 16 vCPUs (AMD EPYC, Intel Xeon).", "r²SCAN+rVV10 force constants in VASP (102 atoms): 1,179 s on 16 vCPUs (AMD EPYC)."]}